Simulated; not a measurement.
{"formula": "ZrRuIrAl", "space_group": "F-43m", "property": "orbital make-up of the electronic states", "method": {"name": "r²SCAN, with Löwdin's projections of the states", "program": "our DFT code", "known_error": "In our tests on 61 crystals, our DFT code and VASP agreed within 0.05 eV on a centre and 1 point on a share nine times in ten, but another choice of orbitals often changes a share by 10 to 60% of itself, and typically moves a centre by 0.1 eV, or by 0.3 for an early metal's d and 0.7 for a metal's p."}, "notes": ["Our DFT code projects the states on free atoms' orbitals, made orthogonal by Löwdin's method, and our own script averages over energy, so counts and shares are approximate.", "A shell's centre is the mean energy of the middle 80% of its filled states, over all its element's atoms, and its marks are the means around their 10% and 90% points. Its count includes its share of the bonds, so a formally empty shell has one too.", "Energies are from the valence-band top, and states are counted down to −12 eV, or −17 for Zr 4d and Al 3p. A shell may have gaps between its marks, so its centre is a mean and needn't be a level. Weight in a distant band can pull a mark far out, and the centre too.", "The shares of the highest filled and the lowest empty state are means over any states that are degenerate with them. Those within 0.3 eV can differ, since a flatter band nearby can outweigh that state.", "The rest of the states lies in shells that aren't named, such as most elements' outer s, or in no orbital, as between the atoms. Most metals' empty p shells aren't projected on, so their neighbours' counts and shares take in part of that weight.", "These states are calculated without spin–orbit coupling, which would split Ir 5d.", "The remaining notes are on the crystal's structure and ground state.", "In an intermetallic compound, boride, carbide or silicide of a transition metal, the gap in r²SCAN can be too wide as well as too narrow."], "values": {"filled_shells": {"Zr 4d": {"electrons_per_atom": 2.9, "centre_eV": -3.48, "lower_mark_eV": -6.0, "upper_mark_eV": -1.3}, "Ru 4d": {"electrons_per_atom": 7.5, "centre_eV": -2.59, "lower_mark_eV": -4.9, "upper_mark_eV": -1.3}, "Ir 5d": {"electrons_per_atom": 8.0, "centre_eV": -3.54, "lower_mark_eV": -5.2, "upper_mark_eV": -1.7}, "Al 3p": {"electrons_per_atom": 2.2, "centre_eV": -3.88, "lower_mark_eV": -6.0, "upper_mark_eV": -1.2}}, "shares_within_0.3_eV_of_the_valence_band_top_percent": {"Zr 4d": 33, "Ru 4d": 24, "Al 3p": 16, "Ir 5d": 16, "the rest": 12}, "shares_within_0.3_eV_of_the_conduction_band_bottom_percent": {"Ru 4d": 49, "Ir 5d": 35, "Zr 4d": 8, "Al 3p": 6, "the rest": 2}, "shares_of_the_highest_filled_state_percent": {"Zr 4d": 49, "Ru 4d": 22, "Ir 5d": 15, "the rest": 13}, "shares_of_the_lowest_empty_state_percent": {"Ru 4d": 62, "Ir 5d": 38}}, "structure": {"cell": {"a": 6.282}, "sites": [["Zr", "4a", 0, 0, 0], ["Ru", "4c", 0.25, 0.25, 0.25], ["Ir", "4d", 0.75, 0.75, 0.75], ["Al", "4b", 0.5, 0.5, 0.5]], "relaxed_in": "r²SCAN", "starting_structure": "a calculated one from the Open Quantum Materials Database"}, "ground_state": {"method": "r²SCAN", "program": "our DFT code", "energy_above_hull_meV_per_atom": 0, "magnetic_order": "none"}, "run_times": {"this_property": ["Our DFT code, r²SCAN single point with density of states (4 atoms, 8×8×8 k-mesh, 15×15×15 k-mesh for the density of states): 12 s on 4 vCPUs (AMD EPYC)."]}}